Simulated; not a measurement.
{"formula": "ThPa2Pu3P6", "space_group": "C2/m", "property": "band gap", "method": {"name": "HSE06, without phonons or spin–orbit coupling", "program": "dft", "known_error": "In our tests HSE06 closed several narrow gaps, of up to 0.3 eV, and an optical one of 0.75 eV. A zero can also be false where the real crystal has a lower symmetry."}, "notes": ["The run keeps the crystal's symmetry, so it could miss a gap that needs orbitals or charges to order.", "The remaining notes are on the crystal's structure and ground state.", "Few compounds of Pa have been made, so a missing competing phase is likelier than usual.", "A partly filled 5f shell has several states in r²SCAN, and a calculation can end in one that is up to 0.1 eV per atom above the lowest, with another gap and another ranking of the magnetic orders. In our tests, r²SCAN's volumes for metals with moments on plutonium ran from 6% too small to 10% too large.", "The ground state's moments on plutonium are the spins alone, without the orbital moments that spin–orbit coupling brings. The real moments on plutonium, and their order, may be quite different, and in many such metals they vanish.", "DFT can miss strong correlation in the 5f bands of protactinium and plutonium, so the real states at the Fermi level may be quite different.", "r²SCAN can give a metal moments that are too large, or that the real one lacks, and can choose the wrong order."], "caution": "The crystal's structure or ground state is in some doubt; see the notes after the results.", "values": {"band_gap_eV": 0.0}, "structure": {"cell": {"a": 6.971, "b": 12.075, "c": 7.028, "beta": 109.32}, "sites": [["Th", "2a", 0, 0, 0], ["Pa", "4g", 0, 0.333, 0], ["Pu", "2d", 0, 0.5, 0.5], ["Pu", "4h", 0, 0.1643, 0.5], ["P", "4i", 0.2606, 0, 0.754], ["P", "8j", 0.2464, 0.3288, 0.7532]], "relaxed_in": "r²SCAN", "starting_structure": "a calculated one from the Alexandria database"}, "ground_state": {"method": "r²SCAN", "program": "dft", "energy_above_hull_meV_per_atom": 9, "band_gap_eV": 0.0, "band_gap_with_spin_orbit_eV": 0.0, "magnetic_order": "ferromagnetic"}, "notes_on_the_results": {"notes": ["Neither spin has a gap at the Fermi level in HSE06.", "The remaining notes are on the crystal's structure and ground state.", "Spin–orbit coupling takes the ground state's density of states at the Fermi level from 0.58 to 0.75 per eV per atom. So large a change may come from a sharp peak, and is then unreliable."]}, "run_times": {"this_property": ["HSE06 single point with band energies (12 atoms, 4×4×4 k-mesh, bands at 10 k-points, spin-polarised): 39 min on 16 vCPUs (Intel Xeon).", "HSE06 single point with band energies (12 atoms, 4×4×4 k-mesh, bands at 10 k-points, spin-polarised): 8.6 min on 32 vCPUs (Intel Xeon).", "PBEsol+U single point, 3 runs (12 atoms, 12 k-points, spin-polarised): 33 s to 1.8 min each on 4 vCPUs (Intel Xeon), summing to 2.9 min.", "PBEsol+U search for the lowest filling of the orbitals (12 atoms, 12 k-points, spin-polarised, light settings): 60 s on 4 vCPUs (Intel Xeon).", "HSE06 single point with band energies, with its SCF unconverged, 4 runs (12 atoms, 4×4×4 k-mesh, bands at 10 k-points, spin-polarised): 2.2 to 6.8 min each on 32 vCPUs (Intel Xeon), summing to 17 min.", "Together these used 24 vCPU-hours."]}}